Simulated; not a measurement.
{"formula": "LiEr3Hg2", "space_group": "Cmmm", "property": "pair of antisites", "of": {"defect": "Hg and Li on each other's sites", "charge": 0}, "method": {"name": "r²SCAN supercell, relaxed in a fixed cell", "program": "our DFT code", "known_error": "It wasn't checked against measurement; in our tests larger cells changed it by up to 0.52 eV, and may change it by more where the two atoms aren't neighbours or leave their sites."}, "notes": ["Two nearby atoms of unlike elements, from among Er, Hg and Li, were exchanged in a supercell of 54 atoms that repeats every 10.9 Å, and all atoms were relaxed in the fixed cell.", "An element's sites are numbered in the order in which the structure lists them.", "The values leave out spin–orbit coupling.", "The remaining notes are on the crystal's structure and ground state.", "Er is calculated as trivalent, with its 4f electrons held in the core, so their moment and levels are left out. Its PAW file is pslibrary's, regenerated with an added f projector that was set by agreement with VASP.", "The ground state's values with spin–orbit coupling are our DFT code's without it, plus the changes that VASP finds in r²SCAN, since our DFT code can't add it with our PAW files that hold 4f electrons in the core."], "caution": "Some of these results are doubtful; see the notes after them.", "values": {"energy_to_exchange_two_nearby_atoms_eV": -0.05}, "structure": {"cell": {"a": 5.062, "b": 15.617, "c": 3.688}, "sites": [["Li", "2a", 0, 0, 0], ["Er", "2c", 0.5, 0, 0.5], ["Er", "4j", 0, 0.1707, 0.5], ["Hg", "4i", 0, 0.3464, 0]], "relaxed_in": "r²SCAN", "starting_structure": "a calculated one from the Alexandria database"}, "ground_state": {"method": "r²SCAN", "program": "our DFT code", "energy_above_hull_meV_per_atom": 53, "magnetic_order_without_4f_moments": "none"}, "notes_on_the_results": {"notes": ["The cheapest pair is Hg–Li (3.49 Å), whose exchange takes −0.05 eV. Since that is below zero, the crystal is lower with some atoms exchanged than in this order.", "The mean distance to the atoms that were nearest to each site goes from 3.15 to 3.19 Å with Li on Hg's site (8 Er) and from 3.29 to 3.34 Å with Hg on Li's site (8 Er, 1 Li and 3 Hg, which end at 3.05 to 3.99 Å). Those atoms are each site's nearest before the swap, and needn't be so afterwards. The only distance that shortens by 0.4 Å or more, to under 3.6 Å, is Hg–Li, from 3.93 to 3.43 Å.", "A learned potential (PET-OMat) gave DFT its first guesses, and found no other low minimum by pushing the atoms around this pair, leaving aside any in which it goes back. Also relaxed: Er1–Li (3.13 Å), 0.88 eV higher; Er2–Li (3.24 Å), 0.93 eV higher. That comparison is only on the relaxation's coarser k-points. Further pairs were relaxed only with that potential, which puts Er1–Hg (3.03 Å), Er2–Hg (3.31 Å) and Er2–Hg (3.14 Å) higher, though it can misrank them."]}, "run_times": {"this_property": ["The learned potential PET-OMat, relaxations of a supercell with an antisite pair (54 atoms, 6 defect positions): 38 s on 16 vCPUs (AMD EPYC).", "Our DFT code, r²SCAN relaxation in a fixed cell, 4 runs (54 atoms, 16 k-points): from 47 s (5 steps) to 2.0 min (4 steps) on 16 vCPUs, summing to 5.5 min.", "Our DFT code, r²SCAN single point, 2 runs (6 atoms): 10 s (144 k-points) and 27 s (972 k-points) on 4 vCPUs (Intel Xeon).", "Our DFT code, r²SCAN single point (54 atoms, 108 k-points): 3.6 min on 16 vCPUs (Intel Xeon).", "Together these used 2.6 vCPU-hours.", "Its runs, timed or not, include those on the perfect crystal."]}}